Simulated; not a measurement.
{"formula": "ZnO", "space_group": "P6_3mc", "property": "an insulator's onset of absorption, refractive index and limiting solar efficiency", "method": {"name": "an absorption spectrum, starting from the crystal as relaxed in r²SCAN", "program": "dft", "settings": {"gap": "G0W0", "wavelength": 589, "thickness": 500}, "run_in": "r²SCAN", "by_quantity": ["optical gap: r²SCAN with independent particles and G₀W₀'s gap, where absorption reaches 1 per μm", "band gap: G₀W₀ from r²SCAN", "birefringence: r²SCAN with independent particles and G₀W₀'s gap, at 589 nm; in size", "birefringence: r²SCAN with independent particles and G₀W₀'s gap, at long wavelengths; in size", "electronic permittivity: r²SCAN with independent particles and G₀W₀'s gap; a mean over directions", "refractive index: r²SCAN with independent particles and G₀W₀'s gap, at 589 nm; a mean over directions", "refractive index: r²SCAN with independent particles and G₀W₀'s gap, at long wavelengths; a mean over directions"], "in_general": "Direct transitions are summed as independent particles, usually on r²SCAN's bands, and all are moved by one shift, to the chosen method's least direct gap. Excitons, local fields, phonons and spin–orbit coupling are left out. G₀W₀'s gap includes the DFT code's correction for its incomplete basis. Abbe numbers are typically a quarter too high, and absorption near the edge is often only half the measured. The DFT code gives the shifted dielectric function and the gap's transitions, from few k-points, since it interpolates by k·p theory. Our own scripts work out the absorption, indices, Kane energy and a film's limiting efficiency under NREL's ASTM G173 spectrum.", "caveats": ["A shift to G₀W₀'s gap, with no excitons to draw the absorption back down, tends to make the index and its dispersion too low, most where the gap is wide."]}, "notes": ["A shift to G₀W₀'s gap, with no excitons to draw the absorption back down, tends to make the index and its dispersion too low, most where the gap is wide. Our tests of the index and the Abbe number were with HSE06's gap."], "caution": "Some of these results are doubtful; see the notes after them.", "values": {"photon_energy_at_which_absorption_reaches_1_per_μm_in_eV": 3.14, "height_of_the_onset_of_absorption_above_the_band_gap_in_eV": 0.01, "Kane_energy_of_the_transition_across_the_least_direct_gap_in_eV": 3.18, "spread_of_the_onset_of_absorption_between_polarisations_in_eV": 0.09, "absorption_coefficient_at_589_nm_in_per_μm": 0, "limiting_solar_efficiency_of_a_film_500_nm_thick_in_%": 3.1, "refractive_index_at_589_nm": 1.96, "refractive_index_at_589_nm_if_that_lies_below_the_direct_gap": 1.96, "long-wave_refractive_index_by_independent_particles": 1.89, "electronic_permittivity_by_independent_particles": 3.59, "birefringence_at_589_nm": 0.009, "birefringence_at_589_nm_if_that_lies_below_the_direct_gap": 0.009, "long-wave_birefringence_by_independent_particles": 0.009, "Abbe_number": 16.3, "band_gap_by_G₀W₀_to_which_the_spectrum_is_moved_in_eV": 3.14}, "structure": {"cell": {"a": 3.236, "c": 5.21}, "sites": [["Zn", "2b", "1/3", "2/3", 0], ["O", "2b", "1/3", "2/3", 0.3798]], "relaxed_in": "r²SCAN", "starting_structure": "a measured one from the Crystallography Open Database"}, "notes_on_the_results": {"notes": ["Optical spectrum by independent particles, in the DFT code with r²SCAN, without excitons, local fields, phonons or spin–orbit coupling. Every transition is moved up by 1.90 eV, which makes the least direct gap the same as in G₀W₀ from r²SCAN, 3.14 eV. That is also its band gap. G₀W₀'s gap includes the effect of the self-energy's off-diagonal terms.", "The transition across r²SCAN's least direct gap, at Γ, is allowed: its Kane energy 2|p|²/m is 3.18 eV, as a mean over polarisations (4.8 across c and 0.00 along c). That is summed over the 2 transitions within about 0.03 eV of the lowest. Another strong one lies only 0.10 eV higher, and isn't counted.", "Averaged over polarisations, absorption reaches 1 per μm (10⁴ cm⁻¹) at 3.14 eV, which is 0.01 eV above the band gap of 3.14 eV, and 10 per μm at 3.54 eV. At 589 nm (2.10 eV) there is none.", "Some polarisation reaches 1 per μm at 3.14 eV, and at 3.23 eV all of them do, a spread of 0.09 eV. By axis, it is first reached at 3.14 eV across c and 3.23 eV along c.", "Up to 10 eV, the mean ε₂ has a peak of 2.7 at 9.2 eV.", "With the ions held, the mean permittivity is 3.59 in the static limit, for a long-wave index of 1.89 and a birefringence of 0.009. At 589 nm the mean refractive index is 1.96 (1.95 across c and 1.96 along c), with a birefringence of 0.009. The mean index rises by 0.0585 from 656 to 486 nm, for an Abbe number of 16.3.", "Sunlight (AM1.5G) offers 1.2 mA/cm² above the band gap of 3.14 eV, of which a film 500 nm thick on a mirror, with no reflection at its front, absorbs 1.2. With only the radiative loss of a perfect absorber with that gap, the film's efficiency would be 3.1%.", "The shift exceeds the gap that it corrects, so the strength of the absorption near the edge is uncertain.", "The compact d levels of Zn converge very slowly with the basis in GW, so where they form a band edge, the gap rests on the DFT code's correction for that basis, and may be off by a few tenths of an eV. But its accuracy isn't established for Zn, where the error may be larger.", "The self-energy's off-diagonal terms, which G₀W₀ usually leaves out, are included here. They change its band gap by −0.12 eV, and that figure may be off by an amount that isn't measured for this crystal."], "on_the_method": {"caveats": ["The compact d levels of Zn converge very slowly with the basis in GW, so where they form a band edge, the gap rests on the DFT code's correction for that basis, and may be off by a few tenths of an eV. But its accuracy isn't established for Zn, where the error may be larger.", "The self-energy's off-diagonal terms, which G₀W₀ usually leaves out, are included here. They change its band gap by −0.12 eV, and that figure may be off by an amount that isn't measured for this crystal."]}}, "run_times": {"this_calculation": ["G₀W₀@r²SCAN quasiparticle energies with their ground state, 2 runs (4 atoms, 125 bands, 100 eV screening cutoff): 2.9 min (196 k-points) and 10 min (384 k-points) on 4 vCPUs (Intel Xeon).", "G₀W₀@r²SCAN quasiparticle energies without the basis correction, with their ground state (4 atoms, 384 k-points, 125 bands, 100 eV screening cutoff): 41 s on 4 vCPUs (Intel Xeon).", "G₀W₀@r²SCAN quasiparticle energies with the basis correction, with their ground state (4 atoms, 384 k-points, 93 bands, 100 eV screening cutoff): 47 s on 4 vCPUs (Intel Xeon).", "G₀W₀@r²SCAN quasiparticle energies with the basis correction and off-diagonal terms, with their ground state (4 atoms, 384 k-points, 93 bands, 100 eV screening cutoff): 2.3 min on 4 vCPUs (Intel Xeon).", "r²SCAN single point with band energies (4 atoms, 245 k-points, bands at 61 k-points): 5 s on 4 vCPUs (Intel Xeon).", "r²SCAN single point with independent-particle optics (4 atoms, 486 k-points, 12 empty bands, k·p interpolation between the k-points): 58 s on 4 vCPUs (Intel Xeon).", "r²SCAN single point with independent-particle optics (4 atoms, 486 k-points, 1 k-point for the optics, 6 empty bands): 9 s on 4 vCPUs (Intel Xeon).", "Together these used 72 vCPU-minutes."]}}